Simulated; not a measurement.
{"formula": "WS2", "space_group": "R3m", "property": "point defect", "of": {"defect": "W on S's site", "site": ["S", "3a", 0, 0, 0.4168]}, "method": {"name": "r²SCAN+rVV10 supercell at one k-point, searched from several starting structures in PBEsol, corrected for its size, and set against HSE06's band edges", "program": "VASP 6.6.1, with our DFT code for the band edges and the permittivity, our DFT code for the search for higher spins, and pydefect 0.10.1 for the correction", "known_error": "This sort of defect wasn't checked systematically, but donors' levels deeper than 0.1 eV were 0.4 eV from measured ones on average, and anion vacancies' 0.6 eV; formation energies were 0.5 eV off for Schottky and Frenkel pairs, nearly all in halides, and a like calculation of neutral oxygen vacancies was 0.8 eV off."}, "notes": ["Charges from +2 to −4 were calculated, in a supercell of 48 atoms whose images lie 9.6 Å apart. There, at one mean-value k-point, away from Γ, VASP relaxed 25 defect structures with PBEsol, and then, with r²SCAN+rVV10, the best at each charge that the defect held. A relaxation stops, often at its first step in the second functional, once it is predicted to gain under 4 meV more in the first or 8 meV in the second, and that gain is counted. One that runs out of steps may have up to 50 meV left. The size correction (after Kumagai and Oba) uses a static permittivity of 5.5 to 13.4 by axis. Of two sites it is on the one that is lowest at a charge of 0, by 0.60 eV in PBEsol. Its other charges were started only there, and on another site its levels may differ.", "Where W has a partly filled d or f shell, its levels are less sure, since r²SCAN misplaces such a shell.", "The remaining notes are on the crystal's structure and ground state.", "The gap in r²SCAN+rVV10 is typically 20 to 30% too narrow, by our tests.", "With spin–orbit coupling a gap in r²SCAN+rVV10 is usually too narrow, so it needn't be nearer the real one than the gap without."], "caution": "Some of these results are doubtful; see the notes after them.", "values": {"host_band_gap_eV": 1.61, "stable_charges": null, "transition_levels": [{"charges": "+1/0", "above_valence_band_eV": 0.48, "below_conduction_band_eV": 1.13}], "formation_energy_with_fermi_level_at_valence_band_top_eV": {"+2": 4.91, "+1": 4.48, "0": 4.95}, "formation_energy_with_fermi_level_in_mid_gap_eV": 4.95, "growth_for_these_energies": {"favours_the_defect": "most", "chemical_potentials_from_elements_at_0_K_eV": {"W": 0.0, "S": -1.37}, "in_equilibrium_with": ["elemental W"]}, "opposite_growth": {"chemical_potentials_from_elements_at_0_K_eV": {"W": -2.75, "S": 0.0}, "in_equilibrium_with": ["elemental S"], "adds_to_formation_energy_eV": 4.12}, "unpaired_electrons": {"+1": 1, "0": null}, "capture_of_a_carrier": {"charge_before": 1, "captures": "electron", "zero_phonon_line_eV": 1.13, "relaxation_energy_eV": 0.07, "mean_phonon_energy_meV": null, "huang_rhys_factor": null, "classical_barrier_to_nonradiative_capture_eV": null, "emission_peak_if_radiative_eV": 1.05, "emission_width_at_300_K_eV": 0.14}}, "structure": {"cell": {"a": 3.172, "c": 18.714}, "sites": [["W", "3a", 0, 0, 0], ["S", "3a", 0, 0, 0.2499], ["S", "3a", 0, 0, 0.4168]], "relaxed_in": "r²SCAN+rVV10", "starting_structure": "a measured one from the Crystallography Open Database"}, "ground_state": {"method": "r²SCAN+rVV10", "program": "our DFT code", "energy_above_hull_meV_per_atom": 0, "magnetic_order": "none"}, "notes_on_the_results": {"notes": ["Aligned by the mean electrostatic potential, HSE06's valence-band top lies 0.23 eV below r²SCAN+rVV10's, and its conduction-band bottom 0.20 eV above r²SCAN+rVV10's, whose gap is 1.18 eV with the supercell's settings. These values leave out spin–orbit coupling, which narrows the ground state's gap by 0.13 eV. Unless it is said below, a deep level stays put while those edges move, so its depth changes by that edge's shift.", "It isn't known whether the defect can turn negative.", "At a charge of 0, with two unpaired electrons and 68% of the atoms' spin on one W, it has 3 W at 2.50 to 2.83 Å and 3 S at 2.68 to 2.95 Å, where S had 3 W at 2.41 Å, and lies 0.7 Å off the site. At a charge of +1, with one unpaired electron and 69% of the atoms' spin on one W, it has 3 W at 2.49 to 2.84 Å and 3 S at 2.57 to 2.92 Å, where S had 3 W at 2.41 Å, and lies 0.7 Å off the site.", "At a charge of +2 it or the atoms near it can rearrange, but the best such structure that was found seems to miss being stable by 0.43 eV (which isn't settled) where it comes nearest: it has 3 W at 2.51 Å, where S had 3 W at 2.41 Å.", "Where a closed shell's last filled and first empty orbitals lay close in energy and were at least partly localised, our DFT code relaxed it in r²SCAN+rVV10 both without spin and as a triplet. For the charge of 0, where they lay 0.81 eV apart, the triplet was then relaxed in VASP too, and there it lies 0.10 eV lower than the closed shell, and so takes its place. So the spin at 0 is unsure in r²SCAN+rVV10. For the charge of −2, where they lay 0.25 eV apart, the triplet was then relaxed in VASP too, and there it lies 0.05 eV higher than the closed shell. So the spin at −2 is unsure in r²SCAN+rVV10. No state with opposed spins and no net moment was sought.", "At a charge of +1 the defect can capture an electron from the conduction-band bottom, which frees 1.13 eV. The atoms then move, and give 0.07 eV to phonons, so the emission peaks at 1.05 eV. They relax too little within the cell for the phonons' energy to be told from noise, but by a classical estimate the band is 0.14 eV wide at half its height at 300 K. As it came, that energy is 26 meV, which is only for information. The classical barrier to capture and the Huang–Rhys factor are too sensitive to the small forces that were left on the initial structure to be given. Any error in HSE06's gap passes into these energies. With so little relaxation the barrier can't be told from noise either. In our tests in GaN, this method's emission peaks were 0.15 to 0.9 eV too low.", "This method gives each carrier all of its band edge's move from r²SCAN to HSE06, or none of it, though a carrier may really take a part. Carriers that several atoms near the defect share are given none, which may leave the calculated state too low at a charge of +2. Carriers in a wide orbital are given all of it, which raises the calculated state by 0.4 eV at a charge of −2, 0.6 eV at −3 and 0.8 eV at −4, and may be too much. So the energy at a charge of −2, −3 or −4 turns on that, and isn't settled.", "A state at a charge of −1 isn't counted, since a carrier is too loosely held for this method to be trusted on its energy.", "A separate search, for the crystal's doping limits, found this defect lower at a charge of −1, though perhaps on another site. So a stable charge or a level may be missing or wrong here.", "These numbers aren't settled, and are only for information. With the Fermi level at the valence-band top, the formation energy came out at 8.40 eV at a charge of −2, 10.66 eV at −3 and 13.44 eV at −4.", "Each charge's spin was chosen in PBEsol, unless a triplet was run as above, and at a k-point that splits degenerate levels, so a higher one may be the true one. An electron that might trap itself beside it wasn't sought. Only the nearest neighbours are listed, so longer bonds may be left out.", "At some charges this defect may have a lower structure than the one that is described here, on this site or another. So the values that this is likeliest to change aren't given, and the others are for the structures that were found."]}, "run_times": {"this_property": ["Our DFT code, r²SCAN single point, 2 runs (3 atoms): 2 s (196 k-points) and 3 s (722 k-points) on 4 vCPUs (AMD EPYC).", "Our DFT code, r²SCAN single point with band energies, 3 runs (3 atoms): from 3 s (196 k-points, bands at 37 k-points) to 4 s (196 k-points, bands at 151 k-points) on 4 vCPUs (AMD EPYC), summing to 10 s.", "Our DFT code, HSE06 single point with band energies (3 atoms, 432 k-points, bands at 2 k-points): 15 s on 16 vCPUs (AMD EPYC).", "Our DFT code, r²SCAN DFPT Γ-point phonons, permittivity and Born charges with their ground state (3 atoms, 338 k-points, further k-points of its own for the field's response): 11 s on 4 vCPUs (AMD EPYC).", "pydefect, finite-size charge corrections, 32 runs: 2 to 4 s each on 4 vCPUs (AMD EPYC), summing to 71 s.", "Our DFT code, r²SCAN+rVV10 relaxation of a supercell's atoms, to compare its spins, 4 runs (48 atoms, 1 k-point): from 35 s (2 steps) to 3.6 min (spin-polarised, 5 steps) on 4 vCPUs (Intel Xeon), summing to 8.0 min.", "Its runs, timed or not, include those on the perfect crystal, and any on an element, but not those behind its hull of competing phases."]}}